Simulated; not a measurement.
{"formula": "Mg6AuGa5", "space_group": "Cmmm", "property": "orbital make-up of the electronic states", "method": {"name": "r²SCAN, with Löwdin's projections of the states", "program": "our DFT code", "known_error": "In our tests on 61 crystals, our DFT code and VASP agreed within 0.05 eV on a centre and 1 point on a share nine times in ten, but another choice of orbitals often changes a share by 10 to 60% of itself, and typically moves a centre by 0.1 eV, or by 0.3 for an early metal's d and 0.7 for a metal's p."}, "notes": ["Our DFT code projects the states on free atoms' orbitals, made orthogonal by Löwdin's method, and our own script averages over energy, so counts and shares are approximate.", "A shell's centre is the mean energy of the middle 80% of its filled states, over all its element's atoms, and its marks are the means around their 10% and 90% points. Its count includes its share of the bonds, so a formally empty shell has one too.", "Energies are from the Fermi level, and states are counted down to −12 eV, or −17 for Ga 4s and Ga 4p. A shell may have gaps between its marks, so its centre is a mean and needn't be a level. Weight in a distant band can pull a mark far out, and the centre too.", "Densities of states are of both spins, and are converged to about 5%, except beside narrow peaks and in dips. Those at the Fermi level are averaged over about 0.1 eV, so beside a steep edge they take in its tail.", "The rest of the states lies in shells that aren't named, such as most elements' outer s, or in no orbital, as between the atoms. Most metals' empty p shells aren't projected on, so their neighbours' counts and shares take in part of that weight.", "These states are calculated without spin–orbit coupling, which would split Au 5d."], "structure": {"cell": {"a": 4.642, "b": 13.918, "c": 6.82}, "sites": [["Mg", "4k", 0, 0, 0.2418], ["Mg", "8n", 0, 0.3365, 0.2484], ["Au", "2b", 0.5, 0, 0], ["Ga", "2c", 0.5, 0, 0.5], ["Ga", "4i", 0, 0.1703, 0], ["Ga", "4j", 0, 0.1679, 0.5]], "relaxed_in": "r²SCAN", "starting_structure": "a calculated one from the Alexandria database"}, "values": {"filled_shells": {"Au 5d": {"electrons_per_atom": 9.8, "centre_eV": -5.26, "lower_mark_eV": -5.8, "upper_mark_eV": -4.2}, "Ga 4s": {"electrons_per_atom": 1.6, "centre_eV": -6.02, "lower_mark_eV": -8.9, "upper_mark_eV": -1.5}, "Ga 4p": {"electrons_per_atom": 2.9, "centre_eV": -3.07, "lower_mark_eV": -7.0, "upper_mark_eV": -0.6}}, "states_at_the_fermi_level_per_eV_per_atom": 0.3, "mean_states_per_eV_per_atom_in_ranges_from_the_fermi_level": {"−1.5 to 0 eV": 0.32, "−0.3 to 0 eV": 0.3, "0 to 0.3 eV": 0.3, "0 to 1.5 eV": 0.33}, "shares_at_the_fermi_level_percent": {"Ga 4p": 59, "Ga 4s": 15, "Au 5d": 2, "the rest": 24}, "states_at_the_fermi_level_per_eV_per_atom_of_its_element": {"Au 5d": 0.056, "Ga 4s": 0.11, "Ga 4p": 0.42}}, "ground_state": {"method": "r²SCAN", "program": "our DFT code", "energy_above_hull_meV_per_atom": 49, "magnetic_order": "none"}, "notes_on_the_results": {"notes": ["Within 1.5 eV of the Fermi level the density of states, per eV and atom and averaged over about 0.1 eV, is highest (0.39) at the upper end of that range. Within 1.5 eV of the Fermi level it is lowest (0.28) at −0.45 eV."]}, "run_times": {"this_property": ["Our DFT code, r²SCAN single point with density of states (12 atoms, 320 k-points, 2,250-point k-mesh for the density of states): 42 s on 16 vCPUs (AMD EPYC)."]}}